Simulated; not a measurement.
{"formula": "InGaAs2", "space_group": "P-4m2", "property": "point defect", "of": {"defect": "Sn on In's site"}, "method": {"name": "HSE06 supercell at one k-point, with the atoms held where r²SCAN+rVV10 left them after a search in PBEsol, and corrected for its size", "program": "VASP 6.6.1, with our DFT code for the band gap and the permittivities, and pydefect 0.10.1 for the correction", "known_error": "Twenty donors' levels were 0.13 eV from measured ones on average, but the eight deeper than 0.1 eV were 0.3 off and the worst 1.2."}, "notes": ["A shallow level's depth isn't the hybrid's own, since the model takes its mass and permittivity from the study in r²SCAN."], "caution": "Some of these results are doubtful; see the notes after them.", "structure": {"cell": {"a": 4.136, "c": 5.898}, "sites": [["In", "1a", 0, 0, 0], ["Ga", "1c", 0.5, 0.5, 0.5], ["As", "2g", 0, 0.5, 0.2702]], "relaxed_in": "r²SCAN+rVV10", "starting_structure": "a calculated one from the Materials Project"}, "values": {"host_band_gap_eV": 0.7, "stable_charges": [1, 0], "transition_levels": [{"charges": "+1/0", "above_valence_band_eV": 0.7, "below_conduction_band_eV": 0.0, "kind": "shallow donor"}]}, "ground_state": {"method": "r²SCAN+rVV10", "program": "our DFT code", "energy_above_hull_meV_per_atom": 23, "magnetic_order": "none"}, "notes_on_the_results": {"notes": ["Charges from +1 to −1 were calculated, in a supercell of 48 atoms whose images lie 11.0 Å apart. There, at one mean-value k-point, away from Γ, VASP relaxed nine defect structures with PBEsol, and then, with r²SCAN+rVV10, the best at each charge that the defect held. A relaxation stops, often at its first step in the second functional, once it is predicted to gain under 4 meV more in the first or 8 meV in the second, and that gain is counted. One that runs out of steps may have up to 50 meV left. The size correction (after Kumagai and Oba) uses a static permittivity of 14.7 to 15.3 by axis. Across a direct gap of only 0.37 eV that permittivity may be too large, and so the correction too small.", "VASP then ran HSE06 on two of the defect's structures and on the perfect cell, with the atoms held. Those are the states that were stable in r²SCAN or might become so, and the hybrid hasn't tested any other charge. The valence-band top is the perfect cell's highest level, moved by r²SCAN's step from its k-point to the true top, and the gap of 0.7 eV is HSE06's by our DFT code.", "As the Fermi level rises through the gap, the defect's charge goes from +1 to 0. (+1/0) is shallow: no deeper state of its electron was found, and a hydrogen-like model with a calculated band mass of 0.058 free-electron masses binds it by under 0.01 eV. No negative state was found to be stable in the gap.", "Counting from the valence-band top, the study from r²SCAN+rVV10's energies, in the same gap, has (+1/0) shallow, under 0.01 eV from the conduction-band bottom by a hydrogen-like model.", "At a charge of +1, it has 4 As at 2.61 Å, where In had 4 As at 2.61 Å.", "In HSE06 some of the charge is in a band at a charge of 0, so that state is left out.", "These further numbers aren't settled. A state at a charge of 0 isn't counted, since some of the charge is in a band. If it is counted, then by HSE06's own states, at +1 and 0, (+1/0) lies 0.84 eV inside the conduction band. The energy of so spread an electron depends on the cell. At its one k-point, the perfect crystal's lowest empty level lies 1.18 eV above the conduction-band bottom, and the electron gains up to 0.11 eV by exchange with itself.", "With so narrow a gap in r²SCAN the bands are far from parabolic, so the band mass is rough, and so is a shallow level's depth. Only the nearest neighbours are listed, so longer bonds may be left out.", "The remaining notes are on the crystal's structure and ground state.", "Another structure of this formula, one from Alexandria in space group I-42d, lies 15 meV per atom below the crystal.", "In r²SCAN+rVV10, a gap as narrow as this crystal's is often half the real one, or less."]}, "run_times": {"this_property": ["Our DFT code, r²SCAN single point, 2 runs (4 atoms): 5 s (96 k-points) and 10 s (392 k-points) on 4 vCPUs (AMD EPYC).", "Our DFT code, r²SCAN single point with band energies, 4 runs (4 atoms): from 6 s (216 k-points, bands at 3 k-points) to 14 s (216 k-points, bands at 138 k-points) on 4 vCPUs (AMD EPYC), summing to 34 s.", "Our DFT code, HSE06 single point with band energies (4 atoms, 245 k-points, bands at 1 k-point): 33 s on 16 vCPUs (AMD EPYC).", "Our DFT code, r²SCAN DFPT Γ-point phonons, permittivity and Born charges with their ground state (4 atoms, 392 k-points, further k-points of its own for the field's response): 38 s on 16 vCPUs (AMD EPYC).", "pydefect, finite-size charge corrections, 9 runs: 1 to 2 s each on 4 vCPUs, summing to 17 s.", "Its runs, timed or not, include those on the perfect crystal, and the semilocal search for the defect's structures."]}}